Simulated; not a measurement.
{"formula": "CaMg2Ti2O7", "space_group": "Cmc2_1", "property": "lattice thermal conductivity", "of": {"temperature_K": 300}, "method": {"name": "the phonons' Boltzmann equation with three-phonon, four-phonon and isotope scattering, and wave-like tunnelling between branches, on forces from r²SCAN", "program": "The DFT code, phono3py 4.13 and FourPhonon 1.3, with our own scripts for the force constants", "known_error": "In our test of r²SCAN near 300 K on 44 crystals that are bonded in three dimensions, it lay typically 13% above single crystals' measured values and 50% above polycrystals', and one in ten was off by a factor of 2."}, "notes": ["The crystal is taken as perfectly ordered, and any mixing of its elements on one kind of site, as in a solid solution, would usually lower the conductivity, and greatly if their masses differ widely.", "The conductivity is a mean over directions, for the perfect lattice as it is at 0 K, whether or not that survives to this temperature.", "The force constants were fitted to the forces in 70 randomly displaced supercells, with Born charges found by perturbation theory with r²SCAN.", "The strongest bonds set the cubic forces' share, which says little of a loosely held atom.", "The carriers' medians are weighted by the heat that each mode carries, and that of the free path needn't be the product of the other two. These medians follow whichever modes still carry the heat, so more scattering can raise them.", "Branches are counted from the lowest at each wavevector.", "The phonons' mesh has 294 wavevectors, and a listed mode's share of the heat is that of all its equivalent wavevectors together. The modes nearest Γ also stand for the longer waves that the mesh misses, so their shares, and those of the lowest frequencies, depend on the mesh.", "Tunnelling between branches is in the conductivity, and is left out of the shares of the heat and of the medians.", "An element's sites are numbered in the order in which the structure lists them.", "Wavevectors q are in the reciprocal axes of the conventional cell.", "The remaining notes are on the crystal's structure and ground state.", "In a wide-gap oxide of Ti, V, Nb, Ta, Mo or W, the gap in r²SCAN is typically 0 to 15% below the measured edge of absorption, by our tests."], "values": {"conductivity_W_per_m_K": 4.1, "conductivity_by_axis_W_per_m_K": {"a": 3.9, "b": 4.3, "c": 4.0}, "isotopically_pure_conductivity_W_per_m_K": 4.1, "conductivity_in_100_nm_grains_W_per_m_K": 3.3, "conductivity_by_axis_within_one_100_nm_grain_W_per_m_K": {"a": 2.8, "b": 3.7, "c": 3.3}, "frequency_below_which_heat_is_carried_in_100_nm_grains_cm-1": {"50%": 94, "90%": 290}, "percent_of_heat_by_the_lowest_three_branches_in_100_nm_grains": 65, "lattice_thermal_diffusivity_mm2_per_s": 1.4, "isochoric_heat_capacity_MJ_per_m3_K": 2.96, "heat_carriers": {"median_free_path_nm": 22, "median_speed_km_per_s": 4.2, "median_lifetime_ps": 4.4, "percent_of_heat_capacity_that_carries_half_the_heat": 0.43}, "frequency_below_which_heat_is_carried_cm-1": {"50%": 80, "90%": 252}, "percent_of_heat_by_frequency_cm-1": {"0 to 50": 24, "50 to 100": 42, "100 to 150": 14, "150 to 200": 6, "200 to 250": 5, "250 to 300": 3, "300 to 350": 2, "over 350": 5}, "percent_of_heat_by_branch": {"1": 23, "2": 33, "3": 18, "4": 2, "5": 2, "6": 2, "7 to 72": 20}, "modes_that_carry_the_most_heat": [{"branch": 2, "at": "q = (1/3, 0, 0)", "equivalent_wavevectors": 2, "frequency_cm-1": 33, "speed_km_per_s": 5.2, "lifetime_ps": 45, "percent_of_heat": 5.6}, {"branch": 1, "at": "q = (1/3, 0, 0)", "equivalent_wavevectors": 2, "frequency_cm-1": 31, "speed_km_per_s": 5.0, "lifetime_ps": 46, "percent_of_heat": 5.4}, {"branch": 3, "at": "q = (1/3, 0, 0)", "equivalent_wavevectors": 2, "frequency_cm-1": 53, "speed_km_per_s": 8.3, "lifetime_ps": 13, "percent_of_heat": 4.2}, {"branch": 2, "at": "q = (0, 1/7, 0)", "equivalent_wavevectors": 2, "frequency_cm-1": 46, "speed_km_per_s": 5.0, "lifetime_ps": 20, "percent_of_heat": 4.2}, {"branch": 2, "at": "q = (0, 0, 1/7)", "equivalent_wavevectors": 2, "frequency_cm-1": 45, "speed_km_per_s": 4.8, "lifetime_ps": 22, "percent_of_heat": 3.9}, {"branch": 2, "at": "q = (0, 1/7, 1/7)", "equivalent_wavevectors": 4, "frequency_cm-1": 64, "speed_km_per_s": 4.8, "lifetime_ps": 11, "percent_of_heat": 3.3}, {"branch": 3, "at": "q = (1/3, 0, 1/7)", "equivalent_wavevectors": 4, "frequency_cm-1": 94, "speed_km_per_s": 7.5, "lifetime_ps": 4.7, "percent_of_heat": 3.2}, {"branch": 3, "at": "q = (0, 0, 1/7)", "equivalent_wavevectors": 2, "frequency_cm-1": 77, "speed_km_per_s": 8.0, "lifetime_ps": 5.1, "percent_of_heat": 2.5}], "heat_capacity_weighted_anharmonic_linewidth_percent_of_frequency": 3.3, "cubic_forces_at_classical_thermal_displacements_percent_of_harmonic": 14, "four_phonon_percent_of_heat_carrying_phonons_scattering": 9, "tunnelling_percent_of_conductivity": 26}, "structure": {"cell": {"a": 17.934, "b": 5.277, "c": 5.393}, "sites": [["Ca", "4a", 0, 0.2367, 0], ["Mg", "8b", 0.1943, 0.2155, 0.114], ["Ti", "8b", 0.109, 0.2531, 0.5596], ["O", "4a", 0, 0.329, 0.5679], ["O", "8b", 0.0895, 0.0548, 0.2451], ["O", "8b", 0.1279, 0.4316, 0.8657], ["O", "8b", 0.2092, 0.1479, 0.4969]], "relaxed_in": "r²SCAN", "starting_structure": "a calculated one from the Open Quantum Materials Database"}, "ground_state": {"method": "r²SCAN", "program": "dft", "energy_above_hull_meV_per_atom": 51, "magnetic_order": "none"}, "notes_on_the_results": {"notes": ["The conductivity would be 7% higher without four-phonon scattering, and 1% lower in the relaxation-time approximation.", "Our own correction for the longest sound waves, which phono3py's mesh samples poorly, gives 12% of the conductivity.", "The grains' walls are taken to scatter every phonon. The conductivity in grains includes 1.1 W/(m K) of tunnelling, which was calculated again with the walls' scattering added to the modes' widths. The values by axis within one grain include tunnelling.", "Tunnelling isn't calculated again for the mean values without four-phonon scattering and with one isotope of each element, but is held at 1.1 W/(m K).", "By the fitted force constants, the lowest optical mode at Γ is 113 cm⁻¹, moving the atoms mostly along b, with 89% of its kinetic energy on Ti; and the lowest mode of the waves that double the cell, at the zone-boundary point q = (1, 0, 0), is 78 cm⁻¹, moving the atoms mostly along c, with 42% of its kinetic energy on Ti, 31% on O (12% on O3 and 10% on O2) and 21% on Ca. A mode can be low because its atoms are heavy, so these shares needn't show which atom is held most loosely.", "A separate calculation of its harmonic spectrum, by frozen waves, found no imaginary mode at its own wavevectors."]}, "run_times": {"this_property": ["Drawing of randomly displaced supercells: 4 s on 4 vCPUs (AMD EPYC).", "r²SCAN single point, 68 runs: from 5 s (96 atoms, 4 k-points) to 63 s (120 atoms, 2×2×2 k-mesh) on 16 vCPUs, summing to 22 min.", "r²SCAN single point, 6 runs (72 atoms, 4 k-points): 23 to 24 s each on 4 vCPUs (Intel Xeon), summing to 2.4 min.", "r²SCAN DFPT permittivity and Born charges with their ground state (24 atoms, 36 k-points, further k-points of its own for the field's response): 35 s on 16 vCPUs (Intel Xeon).", "phono3py and FourPhonon, phonon Boltzmann transport with three-phonon scattering and randomly sampled four-phonon processes, after a fit of force constants to given forces (24 atoms, 294 three-phonon q-points): 7.3 min on 16 vCPUs (Intel Xeon).", "Together these used 8.0 vCPU-hours."]}}